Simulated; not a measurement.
{"formula": "V3Sb", "space_group": "Pm-3n", "property": "surface energy and work function", "of": {"face": "(1 1 0)", "termination": "half a plane of Sb, with V at 0.87 Å beneath it as cut"}, "method": {"name": "r²SCAN on a slab", "program": "dft", "known_error": "In our r²SCAN tests, work functions were 0.2 eV too low on average and up to 0.7 (37 faces of 16 crystals), and five elements' mean surface energies within 21% of measurement; compounds' are untested."}, "notes": ["The surface stress is rough: in our test on one face of a metal, it went from 0.8 to 1.9 N/m with the mesh and the thickness.", "The cut leaves half of one plane on each side, and a face that ends in a whole plane can have very different values.", "The slab is bare and stoichiometric. A learned potential (PET-OMat) chose its cut and starting positions, from which r²SCAN relaxed it. A reconstruction may have been missed, and no other thickness was tried.", "The values leave out spin–orbit coupling."], "structure": {"cell": {"a": 4.905}, "sites": [["V", "6c", 0.25, 0, 0.5], ["Sb", "2a", 0, 0, 0]], "relaxed_in": "r²SCAN", "starting_structure": "a measured one from the Crystallography Open Database", "slab": {"atoms": 24, "thickness_A": 10.4, "surface_cell": {"a": 4.9, "b": 6.94, "gamma": 90.0}}}, "values": {"surface_energy_J_per_m2": 2.27, "work_function_eV": 4.43, "tensile_surface_stress_averaged_over_directions_N_per_m": 3.7, "outer_atoms_move_out_from_slab_middle_A": {"Sb": 0.08}}, "ground_state": {"method": "r²SCAN", "program": "dft", "energy_above_hull_meV_per_atom": 0, "magnetic_order": "none"}, "notes_on_the_results": {"notes": ["The cut breaks 35.3 V–Sb (2.74 Å) and 29.4 V–V (2.45 to 3.00 Å) bonds per nm², for the two new faces together.", "Another cut of this face gives 2.31 J/m², as the mean of its two sides."]}, "run_times": {"this_property": ["The learned potential PET-OMat, first guess at the structure, which DFT may not use (8 atoms): 7 s on 4 vCPUs (AMD EPYC).", "The learned potential PET-OMat, screening and relaxations of candidate slabs, 3 runs (at most 112 atoms): from 38 s (1 face) to 2.8 min (8 faces) on 16 vCPUs (AMD EPYC), summing to 4.2 min.", "r²SCAN relaxation in a fixed cell, 2 runs (cell with vacuum, 7 steps): 64 s (24 atoms, 48 k-points) and 91 s (48 atoms, 30 k-points) on 16 vCPUs.", "r²SCAN relaxation in a fixed cell (24 atoms, 64 k-points, cell with vacuum, 7 steps): 5 s on one H100 GPU.", "r²SCAN relaxation in a fixed cell, 2 runs (cell with vacuum, 6 steps): 2.5 min (24 atoms, 48 k-points) and 2.9 min (48 atoms, 36 k-points) on 4 vCPUs.", "r²SCAN single point, 3 runs (cell with vacuum): from 30 s (24 atoms, 144 k-points) to 62 s (24 atoms, 96 k-points) on 16 vCPUs (AMD EPYC), summing to 2.4 min.", "r²SCAN single point, 5 runs: from 28 s (8 atoms, 1,824 k-points) to 2.8 min (8 atoms, 1,848 k-points) on 4 vCPUs, summing to 5.6 min.", "r²SCAN single point (48 atoms, 64 k-points, cell with vacuum): 4 s on one H100 GPU.", "Together these used 3.2 vCPU-hours and 9 s of an H100.", "These runs were for 5 cuts of its faces together."]}}